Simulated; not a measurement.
{"reaction": "TaMe5 + HF → TaMe4F + CH4", "what": "Exchange of Me in pentamethyltantalum with HF, in the gas", "ligands": {"Me": "methyl"}, "about": "Each species is calculated as one uncharged molecule in vacuum, in its lowest form found, whatever its form in a real solid, liquid or vapour. Molecules are chosen to fill series, and some have never been made.", "series": ["Exchange of X in TaX5 with HF, in the gas", "Exchange of Me in TaMe5 with a co-reactant, in the gas"], "method": {"program": "The DFT code, in Gaussian basis sets, with all electrons and scalar relativity (X2C).", "structures": "Shapes, conformers and spins were searched with the learned potential OrbMol-v2. The lowest few of each spin were then relaxed in PBE0-D3(BJ), which also gave the harmonic vibrations. That used x2c-TZVPPall on C and H, and the energies' basis on other atoms.", "energies": "Single points on those structures, each with a search for lower electronic states, in x2c-TZVPPall (quadruple zeta from K on) with added diffuse functions, and with no counterpoise correction. Open shells are unrestricted, and so is a singlet where that lowers it. Each species has the spin that is lowest in ωB97M-V, which is the main method. ωB97M(2) is a double hybrid.", "CCSD(T)": "On restricted Hartree–Fock orbitals, in x2c-TZVPPall, plus MP2's change on going to x2c-QZVPPall with added diffuse functions. Hf to Hg instead have cc-pwCVTZ-PP and cc-pwCVQZ-PP, with core potentials. The valence is correlated, with any shells just under it, and the rest is frozen. It isn't extrapolated to a complete basis.", "thermal_terms": "An ideal gas at 1 bar, of rigid rotors with PBE0-D3(BJ)'s unscaled harmonic vibrations. The entropy of modes under about 100 cm⁻¹ is damped by Grimme's formula. Only one conformer counts, so entropies and free energies of floppy molecules are rough. All the methods share these terms, and the spin–orbit shift.", "charges_and_bond_orders": "Intrinsic charges and spin populations come from the DFT code's own form of intrinsic atomic orbitals, and bond orders are Wiberg–Mayer indices in similar orbitals.", "spin_orbit_coupling": "Its shift is that of self-consistent two-component PBE0, in a triple-zeta basis with spin–orbit core potentials on heavy atoms. A light degenerate radical has its first-order lowering instead, and a free F, Cl or Br atom has its hydride's shift plus that lowering (an atom's from the DFT code's built-in PBE atom)."}, "check_against_measurements": "On 30 measured exchange enthalpies (nearly all the mean, per ligand, of replacing all of a centre's halides, methyls or hydrides with HF or water), ωB97M-V is off by a mean of 5 kJ/mol (11%), and passes the marks that were set beforehand. Its changes between like molecules are 19% off, and 58 of the 58 clear ones have the right sign. The other methods' mean errors are PBE0-D3(BJ) 15% on 32, r²SCAN-D4 10% on 32, ωB97M(2) 9.7%, CCSD(T) 7.6%. Cases that the two ωB97M functionals were probably fitted to don't count for those.", "check_of_the_search": "Of 139 random reactions that were searched again, with 2.5 times the effort and other random starts, 0 of 263 species and 2 of 32 saddles came out over 4 kJ/mol lower. The largest fall in a barrier was 41 kJ/mol (13%). The reaction enthalpies moved by a mean of 0.1 kJ/mol (0.04%). That leaves out 1 whose repeat hadn't ended.", "products_less_reactants": {"enthalpy_at_298_K_kJ_per_mol": {"ωB97M-V": -211.1, "PBE0-D3(BJ)": -203.3, "r²SCAN-D4": -219.5, "ωB97M(2)": -211.0, "CCSD(T)": -209.6}, "agreement": "The 5 values agree on its sign. They span 16 kJ/mol, or 8% of ωB97M-V's.", "its_parts_kJ_per_mol": {"ωB97M-V electronic energy": -216.8, "spin–orbit shift": 0.7, "PBE0-D3(BJ) zero-point energy": 6.4, "heating to 298 K": -1.4}, "PBE0-D3(BJ)_entropy_at_298_K_J_per_mol_K": 5, "ωB97M-V_Gibbs_energy_at_1_bar_kJ_per_mol": {"298 K": -213, "500 K": -213, "700 K": -212}, "D3(BJ)_dispersion's_part_of_PBE0's_value_kJ_per_mol": 6.7}, "barrier": {"path": "One step, in the reactant's spin, in which one molecule of the co-reactant binds to the centre, and passes a hydrogen to the leaving ligand's donor atom. No other mechanism was searched, and one may be faster. Any complex of the two reactants isn't calculated here. Where a Lewis acid meets a base such as NH3 or H2O, the barrier from their complex can be higher by 100 kJ/mol or more.", "search": "It's the lowest found in 16 tries with the learned potential OrbMol-v2, refined in PBE0-D3(BJ). Only the potential's own saddle, which lies close by, was followed downhill to both sides.", "check_against_measurements": "This kind of step is unchecked, as the check had no such case. A check on 9 measured activation energies (of β-hydride elimination from alkyls of B, Al and Ga, and of the decay of SiH4, Si2H6 and GeH4) missed its marks, as only 5 gave a saddle in PBE0. With ωB97M-V added for such saddles, 9 of the same cases give one, and ωB97M-V is off by a mean of 10 kJ/mol (6.3%), and most on Si2H6, whose saddle lies under its products. Its changes between like molecules are 83% off, and too few are clear for a verdict.", "notes": ["The saddle lies below the separate reactants, which first bind to each other."], "from_the_separate_reactants_to_the_saddle_without_tunnelling": {"enthalpy_at_298_K_kJ_per_mol": {"ωB97M-V": -11.9, "PBE0-D3(BJ)": -9.8, "r²SCAN-D4": -19.8, "ωB97M(2)": -10.1, "CCSD(T)": -6.3}, "agreement": "The 5 values agree on its sign. They span 13 kJ/mol, or 114% of ωB97M-V's.", "its_parts_kJ_per_mol": {"ωB97M-V electronic energy": -13.1, "spin–orbit shift": 0.6, "PBE0-D3(BJ) zero-point energy": 8.2, "heating to 298 K": -7.6}, "PBE0-D3(BJ)_entropy_at_298_K_J_per_mol_K": -157, "ωB97M-V_Gibbs_energy_at_1_bar_kJ_per_mol": {"298 K": 35, "500 K": 66, "700 K": 96}, "D3(BJ)_dispersion's_part_of_PBE0's_value_kJ_per_mol": -7.1}, "saddle_in_PBE0-D3(BJ)": {"imaginary_wavenumber_cm⁻¹": 175, "breaking": [{"bond": "F–H", "length_Å": 1.01, "order": 0.53}, {"bond": "Ta–C", "length_Å": 2.317, "order": 0.63}], "forming": [{"bond": "C–H", "length_Å": 1.594, "order": 0.21}, {"bond": "Ta–F", "length_Å": 2.362, "order": 0.21}], "moving_hydrogen's_intrinsic_charge_e": 0.42, "centre's_intrinsic_charge_e": 1.61, "atoms_Å": "Ta 0.000 0.000 0.000; C 0.107 1.164 1.808; H -0.409 2.121 1.688; H 1.136 1.376 2.111; H -0.376 0.619 2.626; C -2.095 -0.405 0.013; H -2.325 -1.329 -0.527; H -2.665 0.402 -0.460; H -2.439 -0.511 1.048; C 0.701 1.891 -0.811; H 0.938 1.850 -1.876; H -0.141 2.586 -0.687; H 1.555 2.314 -0.278; C 1.716 -0.772 -1.353; H 2.494 -0.300 -0.745; H 1.861 -1.852 -1.314; H 1.962 -0.444 -2.376; C 0.874 -1.546 1.215; H 0.287 -1.629 2.135; H 0.769 -2.492 0.668; H 1.924 -1.433 1.488; F -0.606 -0.218 -2.272; H 0.371 -0.437 -2.141"}}, "rates": {"method": "Transition-state theory for this one path, with no tunnelling or recrossing, for a free precursor molecule in 100 Pa of the co-reactant. It's capped where the step or its reverse would outrun the collisions of hard spheres 5 Å across. Where the two bind by over about 90 kJ/mol, most of the precursor can be held as their complex, and reacts more slowly than this. It's the forward rate alone, in the high-pressure limit, so a small molecule at a reactor's pressure can be far slower, and a surface far faster. The rates aren't checked against measurements, and an error of 10 kJ/mol changes one 8-fold at 300 °C. The methods share their entropies, whose error can be tenfold too, and isn't in the spread.", "200 °C": {"log10_of_the_rate_per_s": {"ωB97M-V": 3.2, "PBE0-D3(BJ)": 3.0, "r²SCAN-D4": 4.1, "ωB97M(2)": 3.0, "CCSD(T)": 2.6}, "spread_across_methods_in_powers_of_ten": 1.5, "in_ωB97M-V": {"set_by": "the saddle", "ΔH_kJ_per_mol": -13, "log10_of_the_prefactor_of_exp(−ΔH/RT)_per_s": 1.7}}, "300 °C": {"log10_of_the_rate_per_s": {"ωB97M-V": 3.1, "PBE0-D3(BJ)": 2.9, "r²SCAN-D4": 3.8, "ωB97M(2)": 2.9, "CCSD(T)": 2.6}, "spread_across_methods_in_powers_of_ten": 1.2, "in_ωB97M-V": {"set_by": "the saddle", "ΔH_kJ_per_mol": -14, "log10_of_the_prefactor_of_exp(−ΔH/RT)_per_s": 1.8}}, "400 °C": {"log10_of_the_rate_per_s": {"ωB97M-V": 3.0, "PBE0-D3(BJ)": 2.8, "r²SCAN-D4": 3.6, "ωB97M(2)": 2.8, "CCSD(T)": 2.5}, "spread_across_methods_in_powers_of_ten": 1.0, "in_ωB97M-V": {"set_by": "the saddle", "ΔH_kJ_per_mol": -14, "log10_of_the_prefactor_of_exp(−ΔH/RT)_per_s": 1.9}}}, "species": [{"species": "TaMe5", "name": "pentamethyltantalum", "formula": "C5H15Ta", "spin": "singlet", "starts_relaxed": {"by the learned potential": 16, "by DFT, until clearly higher": 1}, "in_PBE0-D3(BJ)": {"bonds_to_the_centre": [{"ligand": "Me", "count": 4, "distances_Å": {"Ta–C": 2.163}, "bond_order": 0.89, "relaxed_force_constant_N_per_m": 194, "ligand's_intrinsic_charge_e": -0.31}, {"ligand": "Me", "count": 1, "distances_Å": {"Ta–C": 2.135}, "bond_order": 0.91, "relaxed_force_constant_N_per_m": 228, "ligand's_intrinsic_charge_e": -0.34}], "angles_degrees": {"C–Ta–C": [82, 112, 113, 135, 136]}, "centre's_charge_e": {"intrinsic": 1.59, "Bader": 2.37}, "dipole_moment_D": 1.35, "highest_filled_level_eV": -7.15, "orbital_gap_eV": 5.72, "zero_point_energy_kJ_per_mol": 458.5, "entropy_at_298_K_J_per_mol_K": 457, "strongest_harmonic_infrared_bands_[cm⁻¹,km/mol]": [[496, 53], [516, 70], [575, 49], [1196, 78], [3090, 66]], "atoms_Å": "Ta 0.000 0.000 0.000; C 0.094 1.225 1.780; H -0.417 2.179 1.612; H 1.106 1.441 2.131; H -0.431 0.700 2.588; C -2.003 -0.546 -0.497; H -2.026 -1.443 -1.128; H -2.515 0.255 -1.043; H -2.591 -0.761 0.404; C 0.614 1.854 -0.932; H 0.626 1.748 -2.022; H -0.120 2.629 -0.676; H 1.596 2.213 -0.616; C 1.444 -0.814 -1.390; H 2.468 -0.464 -1.238; H 1.450 -1.908 -1.347; H 1.140 -0.518 -2.402; C 0.923 -1.444 1.320; H 0.408 -1.470 2.285; H 0.825 -2.434 0.858; H 1.986 -1.274 1.509"}}, {"species": "HF", "name": "hydrogen fluoride", "formula": "HF", "smiles": "F", "spin": "singlet"}, {"species": "TaMe4F", "name": "fluorotetramethyltantalum", "formula": "C4H12FTa", "spin": "singlet", "starts_relaxed": {"by the learned potential": 16, "by DFT, until clearly higher": 2}, "in_PBE0-D3(BJ)": {"bonds_to_the_centre": [{"ligand": "Me", "count": 1, "distances_Å": {"Ta–C": 2.127}, "bond_order": 0.92, "relaxed_force_constant_N_per_m": 235, "ligand's_intrinsic_charge_e": -0.32}, {"ligand": "Me", "count": 1, "distances_Å": {"Ta–C": 2.173}, "bond_order": 0.8, "relaxed_force_constant_N_per_m": 192, "ligand's_intrinsic_charge_e": -0.38}, {"ligand": "Me", "count": 2, "distances_Å": {"Ta–C": 2.147}, "bond_order": 0.94, "relaxed_force_constant_N_per_m": 213, "ligand's_intrinsic_charge_e": -0.28}, {"ligand": "F", "count": 1, "distances_Å": {"Ta–F": 1.892}, "bond_order": 0.81, "relaxed_force_constant_N_per_m": 365, "ligand's_intrinsic_charge_e": -0.48}], "angles_degrees": {"C–Ta–C": [83, 100, 117, 126], "C–Ta–F": [85, 108, 152]}, "centre's_charge_e": {"intrinsic": 1.73, "Bader": 2.53}, "dipole_moment_D": 1.71, "highest_filled_level_eV": -7.57, "orbital_gap_eV": 6.19, "zero_point_energy_kJ_per_mol": 372.2, "entropy_at_298_K_J_per_mol_K": 449, "strongest_harmonic_infrared_bands_[cm⁻¹,km/mol]": [[551, 63], [638, 74], [671, 40], [692, 40], [1194, 51]], "atoms_Å": "Ta 0.000 0.000 0.000; C 1.552 -0.556 1.344; H 1.394 -0.148 2.347; H 2.522 -0.197 0.981; H 1.608 -1.648 1.426; C 0.595 -1.120 -1.764; H 1.613 -0.817 -2.042; H 0.621 -2.192 -1.531; H -0.033 -0.994 -2.648; C 0.389 1.682 -1.278; H 0.439 2.584 -0.659; H -0.432 1.811 -1.991; H 1.315 1.578 -1.845; C -1.706 -1.301 -0.087; H -2.266 -1.204 0.849; H -1.420 -2.344 -0.233; H -2.370 -1.014 -0.908; F -1.159 1.183 0.914"}}, {"species": "CH4", "name": "methane", "formula": "CH4", "smiles": "C", "spin": "singlet"}], "run_times": ["search over shapes, conformers and spins, with the learned potential OrbMol-v2, 4 runs (2 to 21 atoms): 10 to 87 s each on 4 vCPUs (AMD EPYC, Intel Xeon).", "PBE0-D3(BJ) relaxations and vibrations, in the DFT code, 2 runs (18 to 21 atoms): 253 to 262 s each on 8 vCPUs (AMD EPYC).", "single points in four functionals, with PBE0's charges and bond orders, in the DFT code, 3 runs (18 to 23 atoms): 132 to 206 s each on 8 vCPUs (AMD EPYC).", "PBE0-D3(BJ) relaxations and vibrations, in the DFT code, 2 runs (2 to 5 atoms): 4 to 7 s each on 4 vCPUs (AMD EPYC).", "single points in four functionals, with PBE0's charges and bond orders, in the DFT code, 2 runs (2 to 5 atoms): 9 to 14 s each on 4 vCPUs (AMD EPYC).", "PBE0 single points without and with spin–orbit coupling, in the DFT code, 3 runs (18 to 23 atoms): 13 to 18 s each on 8 vCPUs (AMD EPYC).", "CCSD(T) in a triple-zeta basis, and MP2 in a quadruple-zeta one, in the DFT code, 2 runs (21 to 23 atoms): 242 to 484 s each on 32 vCPUs (AMD EPYC).", "PBE0 single points without and with spin–orbit coupling, in the DFT code, 2 runs (2 to 5 atoms): 3 s each on 4 vCPUs (AMD EPYC).", "CCSD(T) in a triple-zeta basis, and MP2 in a quadruple-zeta one, in the DFT code, 2 runs (2 to 5 atoms): 3 to 5 s each on 4 vCPUs (AMD EPYC).", "CCSD(T) in a triple-zeta basis, and MP2 in a quadruple-zeta one, in the DFT code (18 atoms): 375 s on 16 vCPUs (AMD EPYC).", "search for the saddle point, with the learned potential OrbMol-v2 (23 atoms): 721 s on 4 vCPUs (AMD EPYC).", "PBE0-D3(BJ) saddle search and vibrations, in the DFT code (23 atoms): 278 s on 8 vCPUs (AMD EPYC)."]}